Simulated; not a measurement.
{"formula": "RbNpCl5", "space_group": "C2/c", "property": "relaxed structure and formation energy", "method": {"name": "r²SCAN+rVV10", "program": "dft", "known_error": "On compounds of Pa to Cm in our tests, with or without rVV10, it missed over 50 measured formation enthalpies by 0.07 to 0.08 eV per atom and 147 volumes by 2.2% on average."}, "notes": ["A learned potential took the relaxation's first steps, and DFT finished it. No distortion of lower symmetry was looked for, except any that an order of spins or orbitals brings, so the crystal may be unstable against one.", "The values with spin–orbit coupling rest on a further run, with no atom moved and the spins started along c. All the others leave it out. With Pa to Cm we haven't tested the coupling's effect on the formation energy against measurement, and it can differ much between functionals and between programs.", "The hull is built from a list of measured and predicted phases of these elements, in the same method. Most of those were relaxed by a learned potential and then loosely by DFT, which in a few left the potential's cell as it was.", "In our tests the cohesive energies of Th to Cm missed by up to 1 eV per atom.", "A label such as Cl1 counts that element's sites, in the structure's order.", "The formation energy is relative to bcc Rb, α-Np and Cl₂ molecules.", "Our list of phases has no other structure of this formula, so none was compared.", "A partly filled 5f shell has several states in r²SCAN, and a calculation can end in one that is up to 0.1 eV per atom above the lowest, with another gap and another ranking of the magnetic orders.", "The moments on neptunium are the spins alone, without the orbital moment, which opposes the spin and is usually as large or larger. The real moments on neptunium, and their order, may be quite different, or they may vanish.", "Neptunium has no stable isotope, so this crystal is radioactive.", "r²SCAN+rVV10 can choose the wrong magnetic order, or give one to a crystal that really has none."], "caution": "Some of these results are doubtful; see the notes after them.", "values": {"formation_energy_eV_per_atom": -2.238, "energy_above_hull_meV_per_atom": 45, "cohesive_energy_eV_per_atom": 4.0, "band_gap_eV": 1.54, "gap_is_direct": false, "least_direct_gap_eV": 1.56, "density_g_per_cm3": 3.87, "volume_Å3_per_atom": 30.66, "magnetic_order": "antiferromagnetic", "kind_of_order_is_decided_in_this_method": true, "net_moment_μB_per_formula_unit": 0.0, "formation_energy_with_spin_orbit_eV_per_atom": -2.234, "band_gap_with_spin_orbit_eV": 1.48, "dimensions_of_bonding": 3, "is_polar": false, "nearest_neighbours_Å": {"Np–Cl": 2.54, "Rb–Cl": 3.25}, "neighbours": {"Rb": "10 Cl (7 at 3.25 to 3.48 and 3 at 3.93 to 3.97 Å) [2 more Cl at 4.40 Å]", "Np": "6 Cl (2 at 2.54, 2 at 2.57 and 2 at 2.75 Å) [NpCl₆ octahedron, angles 86 to 94°]", "Cl1": "2 Np at 2.75 Å (169° apart) and 2 Rb at 3.43 and 3.93 Å", "Cl2": "1 Np at 2.57 Å and 2 Rb at 3.25 and 3.46 Å", "Cl3": "1 Np at 2.54 Å and 2 Rb at 3.48 and 3.97 Å"}, "lowest_mixture_of_other_formulas": [{"formula": "Rb2NpCl6", "space_group": "P6_3mc", "share_of_atoms": 0.643, "formation_energy_eV_per_atom": -2.336, "structure_is_by_analogy": true}, {"formula": "NpCl4", "space_group": "I4_1/a", "share_of_atoms": 0.357, "formation_energy_eV_per_atom": -2.186, "structure_is_by_analogy": true}], "energy_above_that_mixture_meV_per_atom": 45}, "structure": {"cell": {"a": 11.707, "b": 7.352, "c": 10.957, "beta": 114.44}, "sites": [["Rb", "4e", 0, 0.5016, 0.25], ["Np", "4a", 0, 0, 0], ["Cl", "4e", 0, 0.0355, 0.25], ["Cl", "8f", 0.1205, 0.3025, 1.042], ["Cl", "8f", 0.1998, 0.1831, 0.6172]], "relaxed_in": "r²SCAN+rVV10", "before_relaxation": {"source": "a calculated one from the Alexandria database", "space_group": "C2/c", "cell": {"a": 12.654, "b": 8.861, "c": 10.702, "beta": 113.91}, "sites": [["Rb", "4e", 0, 0.4603, 0.25], ["Np", "4a", 0, 0, 0], ["Cl", "4e", 0, 0.0621, 0.25], ["Cl", "8f", 0.0616, 0.2785, 0.9974], ["Cl", "8f", 0.2107, 0.0827, 0.614]]}}, "notes_on_the_results": {"notes": ["The crystal's relaxation moved far from the starting structure.", "Through its 6 Cl, Np shares corners with 2 Np (Np–Cl–Np 169°). That count leaves out Rb.", "The NpCl₄ in the mixture lies 5 meV per atom below a measured form, which is in space group I4_1/amd (COD 4031207).", "The band gap is indirect, from the zone-boundary point k = (0, 0, 0.5) to the zone-boundary point k = (1, 0, −0.5). The least direct gap lies at the zone-boundary point k = (0, 0, 0.5). r²SCAN puts the filled 5f levels of neptunium too high and the empty ones too low, so the real gap may be much wider than r²SCAN's, as it was by 1.5 to 2 eV in our tests of three dioxides. Here k is in the reciprocal axes of the conventional cell."]}, "run_times": {"relaxation_and_ground_state": ["The learned potential PET-OMat, first guess at the structure, which DFT may not use (14 atoms): 7 s on 4 vCPUs (Intel Xeon).", "r²SCAN+rVV10 single point, 8 runs (14 atoms): from 46 s (15 k-points, light settings) to 2.9 min (18 k-points, spin-polarised) on 4 vCPUs (Intel Xeon), summing to 10 min.", "r²SCAN+rVV10 single point, 13 runs (spin-polarised): from 31 s (28 atoms, 24 k-points, light settings) to 2.1 min (14 atoms, 96 k-points) on 16 vCPUs, summing to 12 min.", "r²SCAN+rVV10 relaxation, 2 runs (14 atoms, spin-polarised): 1.7 min (30 k-points, 2 steps) and 6.7 min (18 k-points, 17 steps) on 16 vCPUs (Intel Xeon).", "r²SCAN+rVV10 single point with band energies, 3 runs (14 atoms, spin-polarised): from 60 s (15 k-points, bands at 16 k-points) to 4.2 min (96 k-points, bands at 133 k-points) on 16 vCPUs (Intel Xeon), summing to 8.0 min.", "r²SCAN+rVV10+SOC single point with band energies (14 atoms, 15 k-points, bands at 16 k-points): 2.5 min on 16 vCPUs (Intel Xeon).", "Together these used 8.9 vCPU-hours."]}}